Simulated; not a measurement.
{"title": "Diffusion of Cu through TiB₂, by Ti vacancies", "series": ["Cu in conducting borides, oxides and phosphides, on a metal's site", "Guests in TiB₂, on the Ti site"], "method": "Plane-wave PAW DFT in our DFT code, in a neutral periodic cell of the ideal crystal, of fixed size, at 0 K, with no zero-point energy or spin–orbit coupling. The learned potential PET-OMat-S 1.0 proposed starting structures, and gives none of the values. r²SCAN relaxed them with quicker settings: a 2×2×2 k-mesh, a smearing of 0.2 eV, coarser grids, larger cores for a host's late metals, and plane waves that fade out around 390 eV. r²SCAN's energies are single points at those structures, on a 6×6×5 mesh (interpolated from a coarser one) with that cutoff at 450 eV and a search for lower electronic and magnetic states, and are extrapolated from a smearing of 0.1 eV to none. PBEsol, RPBE and optB86b-vdW gave single points on the coarse mesh, with spin only where r²SCAN has moments and with those structures stretched to each one's own lattice, and take r²SCAN's correction for the mesh. HSE06 did likewise at r²SCAN's lattice, for r²SCAN's lowest form and highest saddle alone, though a hybrid on so coarse a mesh is unreliable in a conductor.", "search": "The potential found 8 forms and tried 55 paths between them. r²SCAN then made 18 relaxations, screened the saddles that could matter by single points, and made 12 climbing-image elastic bands, from bent starts. No saddle's vibrations were calculated. The search allows one vacancy, within 5.5 Å of the guest, and at most one host atom on a wrong site, so it leaves out clusters of vacancies. This is diffusion through the perfect lattice, while in a real film grain boundaries are often much faster.", "definitions": "The migration barrier is the highest saddle of the lowest path found on which the guest can travel without end, over the defect's lowest form. The pair has to travel as a whole, so the vacancy must also get round the guest, or leave it and come back. A binding energy is positive where the two attract. The activation energies are the highest saddle over the lone guest on its site, with and without the cost of making the vacancy, and hold at low temperature while few guests are paired. But where a vacancy costs less than the binding energy, most guests on these sites are paired in equilibrium, so the one with equilibrium vacancies counts from the pair, and equals the migration barrier. Clusters aren't allowed for. A guest that prefers another sort of site has to pay that difference too. A removed host atom goes to a reservoir at either of two limits. Each is where the host meets that pure element (hexagonal close-packed Ti; α-rhombohedral B) or, if that comes first, where the other element's vacancies cost nothing. Each method has its own limits, which are named as in r²SCAN. These are outer bounds, which ignore antisites, the host's other compounds and any that the guest would form. A relaxation volume is by how much the defect would swell the crystal at a fixed shape (which the bulk modulus also assumes), and directions are on the conventional cell's three axes.", "known_errors": "Against measurements, the main method's activation energies with equilibrium vacancies, taken at a pure element's chemical potential or midway between the two and not at these records' narrower limits, were 51% off on average (2.25 eV, and at worst 101% too high, for Mo in MoSi₂) for 10 cases in TiC, ZrC, NbC, NiAl, MoSi₂, TiSi₂, CoSi₂ and TiN, and 9 were too high. That misses our mark for the values. The other functionals erred alike. The cell's size and the search's limits explain a part. The rest, which wasn't tested, is probably that real samples are off stoichiometry, and diffuse by clusters of defects or along boundaries. So diffusion in a real film may be many decades faster. The barrier wasn't checked apart from the other terms. In tests, a final mesh 1.6 times as dense moved 9 barriers by 0.01 eV on average (0.4% of their size, and 0.03 eV at most), and 21 vacancies' formation energies by 0.03 eV on average (1.4% of their size, and 0.13 eV at most). Cells of twice the size moved 14 barriers by 0.09 eV on average (3.0% of their size, and 0.39 eV at most), and 12 vacancies' formation energies by 0.07 eV on average (2.3% of their size, and 0.29 eV at most). VASP in our DFT code's place moved 7 barriers by 0.01 eV on average (0.3% of their size, and 0.02 eV at most), and 4 vacancies' formation energies by 0.01 eV on average (0.3% of their size, and 0.02 eV at most). The search can miss a lower path or form. Of 53 routes that a test searched again, twice as hard and with other potentials, 4 ended with a saddle or a resting form over 0.1 eV lower, and 2 with one that much higher, by up to 23% of the barrier. Binding energies are less sure in proportion. The denser mesh moved 7 of them by 0.03 eV on average (9% of their size, and 0.06 eV at most), and the larger cells moved 10 by 0.04 eV (10%, and 0.14 eV at most).", "doubts": ["Some of these results are doubtful; see the notes after them."], "host": {"name": "TiB₂", "structure": "AlB₂ type", "space_group": "P6/mmm (191)", "r²SCAN lattice constants, Å": [3.025, 3.025, 3.222], "r²SCAN bulk modulus, GPa": 263, "supercell": "192 sites, at least 12.1 Å from their images", "formation energy, eV per atom": {"r²SCAN": -1.12, "PBEsol": -1.13, "RPBE": -1.04, "optB86b-vdW": -1.1}, "r²SCAN mean Bader charges, e": {"Ti": 1.54, "B": -0.77}, "r²SCAN chemical potentials, in eV from the pure elements'": {"Ti-rich": {"Ti": 0.0, "B": -1.68}, "B-rich": {"Ti": -3.36, "B": 0.0}}}, "values": {"migration barrier, eV": {"r²SCAN": 4.7, "PBEsol": 4.87, "RPBE": 4.54, "optB86b-vdW": 4.7, "HSE06": 4.78}, "vacancy's formation energy, eV": {"against pure Ti": {"r²SCAN": 5.19, "PBEsol": 5.6, "RPBE": 4.92, "optB86b-vdW": 5.27}, "Ti-rich": {"r²SCAN": 5.19, "PBEsol": 5.6, "RPBE": 4.92, "optB86b-vdW": 5.27}, "B-rich": {"r²SCAN": 1.82, "PBEsol": 2.21, "RPBE": 1.81, "optB86b-vdW": 1.98}}, "activation energy with equilibrium vacancies, eV": {"Ti-rich": {"r²SCAN": 10.04, "PBEsol": 10.59, "RPBE": 9.56, "optB86b-vdW": 10.08}, "B-rich": {"r²SCAN": 6.68, "PBEsol": 7.2, "RPBE": 6.45, "optB86b-vdW": 6.79}}, "binding energy of the lowest pair, eV": {"r²SCAN": -0.15, "PBEsol": -0.12, "RPBE": -0.11, "optB86b-vdW": -0.12}, "activation energy at a fixed concentration of vacancies, eV": {"r²SCAN": 4.85, "PBEsol": 4.99, "RPBE": 4.64, "optB86b-vdW": 4.81}, "r²SCAN binding energy of a pair 5.24 Å apart, partly with the quicker settings, eV": -0.36, "the path's highest hop that moves the guest": {"in which": "the guest moves 2.28 Å", "its top over the lowest pair, eV": {"r²SCAN": 0.57, "PBEsol": 0.72, "RPBE": 0.61, "optB86b-vdW": 0.65}}, "directions": "That barrier is for travel within the (0 0 1) plane or any equivalent. A vacancy that goes further than 5.5 Å from the guest wasn't tried, and might open more directions at that barrier.", "migration barrier in all three dimensions (an upper bound), eV": {"r²SCAN": 8.7, "PBEsol": 8.76, "RPBE": 8.26, "optB86b-vdW": 8.56}, "agreement": "r²SCAN, PBEsol, RPBE and optB86b-vdW put the migration barrier from 4.54 to 4.87 eV, a spread of 7% of r²SCAN's value."}, "rates": {"about": "Each is log₁₀ of a rate in s⁻¹, as ν exp(−E/kT) with that functional's energy. ν is 7.3 THz, the frequency in a sine-shaped well of the limiting hop's r²SCAN height, length and mass. That leaves out the entropy and the number of equivalent hops, which can add two or more decades, and an error of 0.1 eV is 0.75 decades at 400 °C.", "one pair's passages over the highest saddle": {"100 °C": {"r²SCAN": -50.7, "PBEsol": -53.0, "RPBE": -48.4, "optB86b-vdW": -50.6}, "400 °C": {"r²SCAN": -22.4, "PBEsol": -23.6, "RPBE": -21.1, "optB86b-vdW": -22.3}, "800 °C": {"r²SCAN": -9.2, "PBEsol": -10.0, "RPBE": -8.4, "optB86b-vdW": -9.2}}}, "the lowest form, in r²SCAN": {"form": "The guest is on a site of Ti, 0.37 Å from its centre. Empty site: Ti (2.7 Å from the guest).", "guest's nearest atoms' distances, Å": {"B": [2.19, 2.19, 2.19, 2.2, 2.4, 2.4, 2.4, 2.4, 2.63, 2.63, 2.64, 2.64], "Ti": [2.85, 2.85]}, "guest's Bader charge, e": 0.51, "guest's Bader volume, Å³": 10.0, "guest's moment, μB": 0.0, "relaxation volume, Å³": -0.9, "atoms around the guest (x y z from it, Å)": "B 1.15 0.87 -1.65; B 1.16 -0.87 1.65; B 1.15 0.87 1.65; B 1.16 -0.87 -1.65; B -0.36 -1.73 -1.63; B -0.36 1.73 -1.63; B -0.36 -1.73 1.63; B -0.36 1.73 1.63; B -1.88 -0.87 -1.63; B -1.88 -0.87 1.63; B -1.88 0.87 -1.63; B -1.88 0.87 1.63; Ti 1.15 -2.61 0.00; Ti 1.15 2.61 0.00; Ti -1.87 2.60 0.00; Ti -1.88 -2.60 0.00; Ti -0.37 0.00 -3.24; Ti -0.37 0.00 3.24; Ti -3.37 0.00 0.00"}, "the highest saddle, in r²SCAN": {"on a hop in which": "an atom of Ti moves 3.0 Å", "that atom's nearest atoms' distances, Å": {"B": [2.02, 2.02, 2.24, 2.24, 2.5, 2.5, 2.51, 2.51], "Cu": [2.57]}, "guest's nearest atoms' distances, Å": {"B": [2.12, 2.12, 2.26, 2.26, 2.26, 2.26, 2.6, 2.6, 2.6, 2.6], "Ti": [2.57, 2.64, 2.65]}, "guest's Bader charge, e": 0.29, "guest's Bader volume, Å³": 9.8, "guest's moment, μB": 0.0, "relaxation volume, Å³": 4.6, "atoms around the guest (x y z from it, Å)": "B -1.13 -0.65 -1.68; B -1.13 -0.65 1.68; B -1.09 1.10 -1.65; B -1.09 1.10 1.65; B 0.41 -1.49 1.65; B 0.41 -1.49 -1.65; Ti 2.22 1.29 0.00; B 0.46 1.96 1.64; B 1.93 -0.58 1.64; B 0.46 1.96 -1.65; B 1.93 -0.58 -1.64; Ti -2.64 0.23 0.00; Ti -1.12 -2.40 0.00; B 1.93 1.11 -1.99; B 1.93 1.11 1.99; Ti -1.03 2.81 0.00; Ti 1.92 -2.30 0.00; Ti 0.39 0.22 -3.30; Ti 0.39 0.22 3.30; B -2.63 -1.52 -1.62; B -2.63 -1.52 1.62"}, "path": {"about": "Energies here are r²SCAN's with the quicker settings, over form A, which is the lowest with the final ones. These hops can be repeated without end, and each round advances the guest by 1.51 Å along [1 1 0] on average.", "forms": {"A": {"energy, eV": 0.0, "form": "The guest is on a site of Ti, 0.37 Å from its centre. Empty site: Ti (2.7 Å from the guest)."}}, "hops": [{"from": "A", "to": "A", "in which": "an atom of Ti moves 3.0 Å", "top, eV": 4.69}, {"from": "A", "to": "A", "in which": "the guest moves 2.28 Å", "top, eV": 0.54}]}, "notes_on_the_results": {"doubts": ["In r²SCAN the guest and a vacancy on the Ti sites still repel by 0.36 eV when 5.24 Å apart. If that comes from the cell's size, that site's solution, binding and activation energies are off by up to as much.", "A host atom's hop limits the path, and atoms can take wrong sites well under its top. Cycles with two host atoms on wrong sites weren't tried, so the barrier is an upper bound."]}, "run_times": ["r²SCAN relaxation of the perfect supercell, in our DFT code (192 atoms): 76 s on 16 vCPUs (AMD EPYC).", "r²SCAN single points at the full cutoff, on the fine mesh with a search for lower electronic states, and on the coarse mesh, in our DFT code, 7 runs (191 to 192 atoms): 681 to 1,156 s each on 16 vCPUs (AMD EPYC).", "single points in PBEsol, RPBE, optB86b-vdW, in our DFT code, 4 runs (191 to 192 atoms): 126 to 639 s each on 8 vCPUs (AMD EPYC).", "relaxations of a reference crystal or molecule in each functional, in our DFT code, 8 runs (1 to 36 atoms): 7 to 37 s each on 8 vCPUs (AMD EPYC).", "a search for forms and paths with the learned potential PET-OMat-S 1.0, which only proposes structures (191 atoms): 1,192 s on 8 vCPUs (AMD EPYC).", "a stretch of the search for the lowest path, which is many r²SCAN relaxations and elastic bands, in our DFT code, 3 runs (191 atoms): 2 to 3,207 s each on 16 vCPUs (AMD EPYC).", "single points in HSE06, in our DFT code (191 atoms): 56 s on one H200.", "a search for single sites' forms with the learned potential PET-OMat-S 1.0, which only proposes structures, 2 runs (191 to 192 atoms): 140 to 612 s each on 4 vCPUs (AMD EPYC).", "r²SCAN relaxations of one site, in our DFT code, 2 runs (191 to 192 atoms): 74 to 99 s each on 8 vCPUs (AMD EPYC)."]}